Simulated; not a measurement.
{"formula": "HgCd3Te4", "space_group": "P-4m2", "property": "point defect", "of": {"defect": "Li on Hg's site"}, "method": {"name": "HSE06 supercell at one k-point, with the atoms held where r²SCAN+rVV10 left them after a search in PBEsol, and corrected for its size", "program": "VASP 6.6.1, with our DFT code for the band gap and the permittivities, and pydefect 0.10.1 for the correction", "known_error": "Only two deep acceptors' levels were checked, which were 0.06 and 0.13 eV deeper than measured."}, "notes": ["Charges from +1 to −1 were calculated, in a supercell of 48 atoms whose images lie 10.3 Å apart. There, at one mean-value k-point, away from Γ, VASP relaxed eight defect structures with PBEsol, and then, with r²SCAN+rVV10, the best at each charge that the defect held. A relaxation stops, often at its first step in the second functional, once it is predicted to gain under 4 meV more in the first or 8 meV in the second, and that gain is counted. One that runs out of steps may have up to 50 meV left. The size correction (after Kumagai and Oba) uses a static permittivity of 12.3 to 13.4 by axis.", "The remaining notes are on the crystal's structure and ground state.", "The ground state's two gaps alone don't show whether spin–orbit coupling has inverted the bands.", "Without spin–orbit coupling, a narrow gap in r²SCAN+rVV10 of a compound of Sb, Te, Hg or Tl can be too wide as well as too narrow.", "With spin–orbit coupling a gap in r²SCAN+rVV10 is usually too narrow, unless the bands are inverted, so it needn't be nearer the real one than the gap without."], "caution": "Some of these results are doubtful; see the notes after them.", "values": {"host_band_gap_eV": 1.11, "stable_charges": [1, -1], "further_charges_may_be_stable": true, "transition_levels": [{"charges": "+1/-1", "above_valence_band_eV": 0.04, "below_conduction_band_eV": 1.08}]}, "structure": {"cell": {"a": 4.611, "c": 13.03}, "sites": [["Hg", "1a", 0, 0, 0], ["Cd", "1d", 0, 0, 0.5], ["Cd", "2f", 0.5, 0.5, 0.2501], ["Te", "2g", 0, 0.5, 0.1256], ["Te", "2g", 0, 0.5, 0.625]], "relaxed_in": "r²SCAN+rVV10", "starting_structure": "a calculated one from the Alexandria database"}, "ground_state": {"method": "r²SCAN+rVV10", "program": "our DFT code", "energy_above_hull_meV_per_atom": 3, "magnetic_order": "none"}, "notes_on_the_results": {"notes": ["VASP then ran HSE06 on three of the defect's structures and on the perfect cell, with the atoms held. Those are the states that were stable in r²SCAN or might become so, and the hybrid hasn't tested any other charge. The valence-band top is the perfect cell's highest level, moved by r²SCAN's step from its k-point to the true top, and the gap of 1.1 eV is HSE06's by our DFT code. These values leave out spin–orbit coupling, which narrows the ground state's gap by 0.25 eV.", "As the Fermi level rises through the gap, the defect's charge goes from +1 to −1. (+1/−1) lies 0.04 eV above the valence-band top and 1.08 eV below the conduction-band bottom. It takes more than one electron at once, but there the charge 0 lies 0.01 eV higher by a hydrogen-like estimate, so near that a negative U isn't shown.", "Counting from the valence-band top, the study from r²SCAN+rVV10's energies, in the same gap, has (0/−1) shallow, about 0.032 eV from the valence-band top by a hydrogen-like model.", "At a charge of −1, it has 4 Te at 2.73 Å, where Hg had 4 Te at 2.83 Å. At a charge of +1, it has 4 Te at 2.59 to 2.78 Å, where Hg had 4 Te at 2.83 Å, and lies 0.6 Å off the site, and 2 Te atoms have moved 0.9 Å towards the defect's site.", "In HSE06 some of the charge is in a band at a charge of 0, so that state is left out.", "Places off the site weren't searched at a charge of −1, and so small an ion may lie lower at one. This Li has no valence electron left to give once the defect's charge is −1, so at +1 the further holes are on the host's atoms, some of which may have formed a new bond. Only the nearest neighbours are listed, so longer bonds may be left out.", "A charge of 0 came out stable in r²SCAN, and here its energy is only an estimate, so the level that skips it may be false.", "The level (+1/−1) lies so near the valence-band top that the charge +1 may not be stable."]}, "run_times": {"this_property": ["Our DFT code, r²SCAN single point, 2 runs (8 atoms): 8 s (32 k-points) and 12 s (128 k-points) on 4 vCPUs (AMD EPYC).", "Our DFT code, r²SCAN single point with band energies, 3 runs (8 atoms): from 11 s (100 k-points, bands at 3 k-points) to 29 s (100 k-points, bands at 63 k-points) on 4 vCPUs (AMD EPYC), summing to 52 s.", "Our DFT code, HSE06 single point (8 atoms, 50 k-points): 45 s on 16 vCPUs (AMD EPYC).", "Our DFT code, r²SCAN DFPT Γ-point phonons, permittivity and Born charges with their ground state (8 atoms, 128 k-points, further k-points of its own for the field's response): 83 s on 16 vCPUs (AMD EPYC).", "pydefect, finite-size charge corrections, 9 runs: 2 s each on 4 vCPUs, summing to 18 s.", "Its runs, timed or not, include those on the perfect crystal, and the semilocal search for the defect's structures."]}}